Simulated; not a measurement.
{"series": "the step the O vacancy + H₂ → 2 H on its cations, at the O vacancy of amorphous Al₂O₃ in a stack of amorphous HfO₂ on amorphous Al₂O₃, by its depth at interface 1, amorphous HfO₂ under amorphous Al₂O₃", "what_changes": "its depth, and with it the local bonds and strain, which differ from site to site", "about": "These values are gathered from the members' own records, and the series may have further members that aren't given here. A pair of members is compared in the methods that have both. The methods disagree on it if two put it in opposite orders, each by more than any stated margin, and it's otherwise too close to tell if one is within that margin. Signs are counted likewise. A percentage is null where the mean size is within the margin. Agreement between methods doesn't show that they're right.", "quantities": [{"quantity": "the barrier from the start, in eV", "methods_and_checks": ["Plane-wave PAW DFT, with waves that fade out about a cutoff of 510 eV and end at 561, the one k-point (¼, ¼, ¼) and 0.01 eV of Gaussian smearing. A learned potential proposed each route, and r²SCAN and HSE06 each relaxed its ends and its elastic band, unless a member's note says otherwise. The other hybrids are single points on HSE06's path, and the other functionals on r²SCAN's. Each member has its own lowest route, so the partner atoms can differ, as well as what the series changes. A route has a start and an end. Each is this route's own local minimum, with the reactants or the products side by side, and their lowest form can lie well under it. A site alone was relaxed once from the clean stack's structure, with no search for lower forms. Against 10 measured activation energies of H₂'s reaction with dangling bonds and of the H's loss, with zero-point terms, HSE06 was 0.35 eV off on average (16% of their size). That missed our marks, but beat predicting no change between like cases. The others' mean misses were: HISS 0.36 eV (17%), r²SCAN 0.39 eV (18%). At the Si and Ge of a channel, its barriers counted from H₂ in the gas were on average 0.33 eV too low (21%), and its energies to free an H atom 0.48 eV too high (18%). Some of the measured barriers count from H₂ dissolved in the oxide, which could move that first error by 0.1 eV (6%) either way. Those are all in Si, SiGe, SiC or SiO₂, and no other material's, passivant's or step's energy was checked."], "members": [{"member": "at a depth of 0.9 Å (O201, which was bonded to two Al and one Hf)", "note": "In r²SCAN another route's end, with the products placed otherwise, lies 0.75 eV under this one's, so the barrier from there is that much higher.", "HSE06": 0.24, "HISS": 0.3, "r²SCAN": 0.15, "r²SCAN+rVV10": 0.16, "RPBE": 0.21}, {"member": "at a depth of 1.9 Å (O228, which was bonded to three Al)", "HSE06": 0.91, "HISS": 1.01, "r²SCAN": 0.8, "r²SCAN+rVV10": 0.79, "RPBE": 0.82}, {"member": "at a depth of 5.0 Å (O63, which was bonded to three Al)", "note": "In HSE06 and r²SCAN an atom over 5 Å away moves by over 0.4 Å between the ends, so the energies may include a change in the stack itself.", "HSE06": 0.4, "HISS": 0.32, "r²SCAN": 0.52, "r²SCAN+rVV10": 0.53, "RPBE": 0.79}], "agreement": {"margin": 0.05, "all methods": {"on_each_member's_sign": {"agree": 3, "disagree": 0}, "on_each_pair's_order": {"agree": 1, "disagree": 0, "too_close_to_tell": 2}}, "HISS against HSE06": {"on_each_member's_sign": {"agree": 3, "disagree": 0}, "on_each_pair's_order": {"agree": 2, "disagree": 0, "too_close_to_tell": 1}, "mean_difference": 0.0267, "mean_absolute_difference_as_percent_of_the_mean_size": 15.5, "mean_absolute_difference_in_changes_between_members_as_percent_of_their_mean_size": 26.9}, "r²SCAN against HSE06": {"on_each_member's_sign": {"agree": 3, "disagree": 0}, "on_each_pair's_order": {"agree": 3, "disagree": 0}, "mean_difference": -0.0267, "mean_absolute_difference_as_percent_of_the_mean_size": 20.6, "mean_absolute_difference_in_changes_between_members_as_percent_of_their_mean_size": 34.3}, "r²SCAN+rVV10 against HSE06": {"on_each_member's_sign": {"agree": 3, "disagree": 0}, "on_each_pair's_order": {"agree": 3, "disagree": 0}, "mean_difference": -0.0233, "mean_absolute_difference_as_percent_of_the_mean_size": 21.3, "mean_absolute_difference_in_changes_between_members_as_percent_of_their_mean_size": 37.3}, "RPBE against HSE06": {"on_each_member's_sign": {"agree": 3, "disagree": 0}, "on_each_pair's_order": {"agree": 2, "disagree": 0, "too_close_to_tell": 1}, "mean_difference": 0.09, "mean_absolute_difference_as_percent_of_the_mean_size": 32.9, "mean_absolute_difference_in_changes_between_members_as_percent_of_their_mean_size": 71.6}}}, {"quantity": "the reverse barrier, in eV", "methods_and_checks": ["Plane-wave PAW DFT, with waves that fade out about a cutoff of 510 eV and end at 561, the one k-point (¼, ¼, ¼) and 0.01 eV of Gaussian smearing. A learned potential proposed each route, and r²SCAN and HSE06 each relaxed its ends and its elastic band, unless a member's note says otherwise. The other hybrids are single points on HSE06's path, and the other functionals on r²SCAN's. Each member has its own lowest route, so the partner atoms can differ, as well as what the series changes. A route has a start and an end. Each is this route's own local minimum, with the reactants or the products side by side, and their lowest form can lie well under it. A site alone was relaxed once from the clean stack's structure, with no search for lower forms. Against 10 measured activation energies of H₂'s reaction with dangling bonds and of the H's loss, with zero-point terms, HSE06 was 0.35 eV off on average (16% of their size). That missed our marks, but beat predicting no change between like cases. The others' mean misses were: HISS 0.36 eV (17%), r²SCAN 0.39 eV (18%). At the Si and Ge of a channel, its barriers counted from H₂ in the gas were on average 0.33 eV too low (21%), and its energies to free an H atom 0.48 eV too high (18%). Some of the measured barriers count from H₂ dissolved in the oxide, which could move that first error by 0.1 eV (6%) either way. Those are all in Si, SiGe, SiC or SiO₂, and no other material's, passivant's or step's energy was checked."], "members": [{"member": "at a depth of 0.9 Å (O201, which was bonded to two Al and one Hf)", "note": "In r²SCAN another route's end, with the products placed otherwise, lies 0.75 eV under this one's, so the barrier from there is that much higher.", "HSE06": 1.27, "HISS": 1.51, "r²SCAN": 1.24, "r²SCAN+rVV10": 1.22, "RPBE": 1.01}, {"member": "at a depth of 1.9 Å (O228, which was bonded to three Al)", "HSE06": 2.04, "HISS": 2.26, "r²SCAN": 2.05, "r²SCAN+rVV10": 2.03, "RPBE": 1.86}, {"member": "at a depth of 5.0 Å (O63, which was bonded to three Al)", "note": "In HSE06 and r²SCAN an atom over 5 Å away moves by over 0.4 Å between the ends, so the energies may include a change in the stack itself.", "HSE06": 3.49, "HISS": 3.66, "r²SCAN": 3.68, "r²SCAN+rVV10": 3.63, "RPBE": 3.78}], "agreement": {"margin": 0.05, "all methods": {"on_each_member's_sign": {"agree": 3, "disagree": 0}, "on_each_pair's_order": {"agree": 3, "disagree": 0}}, "HISS against HSE06": {"on_each_member's_sign": {"agree": 3, "disagree": 0}, "on_each_pair's_order": {"agree": 3, "disagree": 0}, "mean_difference": 0.21, "mean_absolute_difference_as_percent_of_the_mean_size": 9.3, "mean_absolute_difference_in_changes_between_members_as_percent_of_their_mean_size": 3.2}, "r²SCAN against HSE06": {"on_each_member's_sign": {"agree": 3, "disagree": 0}, "on_each_pair's_order": {"agree": 3, "disagree": 0}, "mean_difference": 0.0567, "mean_absolute_difference_as_percent_of_the_mean_size": 3.4, "mean_absolute_difference_in_changes_between_members_as_percent_of_their_mean_size": 9.9}, "r²SCAN+rVV10 against HSE06": {"on_each_member's_sign": {"agree": 3, "disagree": 0}, "on_each_pair's_order": {"agree": 3, "disagree": 0}, "mean_difference": 0.0267, "mean_absolute_difference_as_percent_of_the_mean_size": 2.9, "mean_absolute_difference_in_changes_between_members_as_percent_of_their_mean_size": 8.6}, "RPBE against HSE06": {"on_each_member's_sign": {"agree": 3, "disagree": 0}, "on_each_pair's_order": {"agree": 3, "disagree": 0}, "mean_difference": -0.05, "mean_absolute_difference_as_percent_of_the_mean_size": 10.7, "mean_absolute_difference_in_changes_between_members_as_percent_of_their_mean_size": 24.8}}}, {"quantity": "the reaction energy, in eV", "methods_and_checks": ["Plane-wave PAW DFT, with waves that fade out about a cutoff of 510 eV and end at 561, the one k-point (¼, ¼, ¼) and 0.01 eV of Gaussian smearing. A learned potential proposed each route, and r²SCAN and HSE06 each relaxed its ends and its elastic band, unless a member's note says otherwise. The other hybrids are single points on HSE06's path, and the other functionals on r²SCAN's. Each member has its own lowest route, so the partner atoms can differ, as well as what the series changes. A route has a start and an end. Each is this route's own local minimum, with the reactants or the products side by side, and their lowest form can lie well under it. A site alone was relaxed once from the clean stack's structure, with no search for lower forms. Against 10 measured activation energies of H₂'s reaction with dangling bonds and of the H's loss, with zero-point terms, HSE06 was 0.35 eV off on average (16% of their size). That missed our marks, but beat predicting no change between like cases. The others' mean misses were: HISS 0.36 eV (17%), r²SCAN 0.39 eV (18%). At the Si and Ge of a channel, its barriers counted from H₂ in the gas were on average 0.33 eV too low (21%), and its energies to free an H atom 0.48 eV too high (18%). Some of the measured barriers count from H₂ dissolved in the oxide, which could move that first error by 0.1 eV (6%) either way. Those are all in Si, SiGe, SiC or SiO₂, and no other material's, passivant's or step's energy was checked."], "members": [{"member": "at a depth of 0.9 Å (O201, which was bonded to two Al and one Hf)", "note": "In r²SCAN another route's end, with the products placed otherwise, lies 0.75 eV under this one's, so the barrier from there is that much higher.", "HSE06": -1.03, "HISS": -1.2, "r²SCAN": -1.1, "r²SCAN+rVV10": -1.07, "RPBE": -0.8}, {"member": "at a depth of 1.9 Å (O228, which was bonded to three Al)", "HSE06": -1.13, "HISS": -1.25, "r²SCAN": -1.26, "r²SCAN+rVV10": -1.24, "RPBE": -1.05}, {"member": "at a depth of 5.0 Å (O63, which was bonded to three Al)", "note": "In HSE06 and r²SCAN an atom over 5 Å away moves by over 0.4 Å between the ends, so the energies may include a change in the stack itself.", "HSE06": -3.09, "HISS": -3.35, "r²SCAN": -3.16, "r²SCAN+rVV10": -3.11, "RPBE": -3.0}], "agreement": {"margin": 0.05, "all methods": {"on_each_member's_sign": {"agree": 3, "disagree": 0}, "on_each_pair's_order": {"agree": 2, "disagree": 0, "too_close_to_tell": 1}}, "HISS against HSE06": {"on_each_member's_sign": {"agree": 3, "disagree": 0}, "on_each_pair's_order": {"agree": 2, "disagree": 0, "too_close_to_tell": 1}, "mean_difference": -0.183, "mean_absolute_difference_as_percent_of_the_mean_size": 10.5, "mean_absolute_difference_in_changes_between_members_as_percent_of_their_mean_size": 6.8}, "r²SCAN against HSE06": {"on_each_member's_sign": {"agree": 3, "disagree": 0}, "on_each_pair's_order": {"agree": 3, "disagree": 0}, "mean_difference": -0.09, "mean_absolute_difference_as_percent_of_the_mean_size": 5.1, "mean_absolute_difference_in_changes_between_members_as_percent_of_their_mean_size": 2.9}, "r²SCAN+rVV10 against HSE06": {"on_each_member's_sign": {"agree": 3, "disagree": 0}, "on_each_pair's_order": {"agree": 3, "disagree": 0}, "mean_difference": -0.0567, "mean_absolute_difference_as_percent_of_the_mean_size": 3.2, "mean_absolute_difference_in_changes_between_members_as_percent_of_their_mean_size": 4.4}, "RPBE against HSE06": {"on_each_member's_sign": {"agree": 3, "disagree": 0}, "on_each_pair's_order": {"agree": 3, "disagree": 0}, "mean_difference": 0.133, "mean_absolute_difference_as_percent_of_the_mean_size": 7.6, "mean_absolute_difference_in_changes_between_members_as_percent_of_their_mean_size": 7.3}}}, {"quantity": "the top's height over the separated reactants, with the site neutral, any molecule in the gas and any carrier at the band edge of amorphous HfO₂, in eV", "methods_and_checks": ["Plane-wave PAW DFT, with waves that fade out about a cutoff of 510 eV and end at 561, the one k-point (¼, ¼, ¼) and 0.01 eV of Gaussian smearing. A learned potential proposed each route, and r²SCAN and HSE06 each relaxed its ends and its elastic band, unless a member's note says otherwise. The other hybrids are single points on HSE06's path, and the other functionals on r²SCAN's. Each member has its own lowest route, so the partner atoms can differ, as well as what the series changes. A route has a start and an end. Each is this route's own local minimum, with the reactants or the products side by side, and their lowest form can lie well under it. A site alone was relaxed once from the clean stack's structure, with no search for lower forms. Against 10 measured activation energies of H₂'s reaction with dangling bonds and of the H's loss, with zero-point terms, HSE06 was 0.35 eV off on average (16% of their size). That missed our marks, but beat predicting no change between like cases. The others' mean misses were: HISS 0.36 eV (17%), r²SCAN 0.39 eV (18%). At the Si and Ge of a channel, its barriers counted from H₂ in the gas were on average 0.33 eV too low (21%), and its energies to free an H atom 0.48 eV too high (18%). Some of the measured barriers count from H₂ dissolved in the oxide, which could move that first error by 0.1 eV (6%) either way. Those are all in Si, SiGe, SiC or SiO₂, and no other material's, passivant's or step's energy was checked."], "members": [{"member": "at a depth of 0.9 Å (O201, which was bonded to two Al and one Hf)", "note": "In r²SCAN another route's end, with the products placed otherwise, lies 0.75 eV under this one's, so the barrier from there is that much higher.", "HSE06": 0.99, "HISS": 0.99, "r²SCAN": 0.84, "r²SCAN+rVV10": 0.74, "RPBE": 1.32}, {"member": "at a depth of 5.0 Å (O63, which was bonded to three Al)", "note": "In HSE06 and r²SCAN an atom over 5 Å away moves by over 0.4 Å between the ends, so the energies may include a change in the stack itself.", "HSE06": 3.24, "HISS": 3.16, "r²SCAN": 3.3, "r²SCAN+rVV10": 3.17, "RPBE": 4.19}], "agreement": {"margin": 0.05, "all methods": {"on_each_member's_sign": {"agree": 2, "disagree": 0}, "on_each_pair's_order": {"agree": 1, "disagree": 0}}, "HISS against HSE06": {"on_each_member's_sign": {"agree": 2, "disagree": 0}, "on_each_pair's_order": {"agree": 1, "disagree": 0}, "mean_difference": -0.04, "mean_absolute_difference_as_percent_of_the_mean_size": 1.9, "mean_absolute_difference_in_changes_between_members_as_percent_of_their_mean_size": 3.6}, "r²SCAN against HSE06": {"on_each_member's_sign": {"agree": 2, "disagree": 0}, "on_each_pair's_order": {"agree": 1, "disagree": 0}, "mean_difference": -0.045, "mean_absolute_difference_as_percent_of_the_mean_size": 5.0, "mean_absolute_difference_in_changes_between_members_as_percent_of_their_mean_size": 9.3}, "r²SCAN+rVV10 against HSE06": {"on_each_member's_sign": {"agree": 2, "disagree": 0}, "on_each_pair's_order": {"agree": 1, "disagree": 0}, "mean_difference": -0.16, "mean_absolute_difference_as_percent_of_the_mean_size": 7.6, "mean_absolute_difference_in_changes_between_members_as_percent_of_their_mean_size": 8.0}, "RPBE against HSE06": {"on_each_member's_sign": {"agree": 2, "disagree": 0}, "on_each_pair's_order": {"agree": 1, "disagree": 0}, "mean_difference": 0.64, "mean_absolute_difference_as_percent_of_the_mean_size": 30.3, "mean_absolute_difference_in_changes_between_members_as_percent_of_their_mean_size": 27.6}}}]}